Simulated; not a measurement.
{"formula": "CaY2CSb", "space_group": "P4/mmm", "property": "optical response and colour of a metal", "method": {"name": "r²SCAN", "program": "dft", "known_error": "In our tests on 21 metals, its reflectance near 633 nm missed the measured one by 4 percentage points in the median, but by 19 to 28 in copper, TiN and AuAl₂, and in an earlier test by 38 in VN."}, "notes": ["The spectrum is that of independent particles, without local fields or spin–orbit coupling. The free electrons' damping isn't calculated, but taken as 0.1 eV. The transitions between bands are smeared by 0.1 eV, and their lifetimes, which would smooth peaks and dips, are left out.", "A reflectance is a flat surface's at normal incidence, and the colour is that of its mirror reflection in daylight. They and ε are means over polarisations. The film is free-standing and has that mean ε, and the sunlight is AM1.5G. The sphere is far smaller than the wavelength, and a value for a range is a mean over photon energy. The dip is the lowest clear local minimum from 390 to 750 nm, and its place is only rough.", "The lowest plasmon is taken as the first energy at which ε₁ rises through zero with an ε₂ under 2, or under 5 if that zero is sharp. The strongest peak of energy loss can lie far higher. Over 8 eV ε₁ often grazes zero, so the plasmon can be many eV wide, and another zero could have counted. Its energy hasn't been tested against measurement."], "structure": {"cell": {"a": 4.871, "c": 4.951}, "sites": [["Ca", "1a", 0, 0, 0], ["Y", "2e", 0, 0.5, 0.5], ["C", "1b", 0, 0, 0.5], ["Sb", "1c", 0.5, 0.5, 0]], "relaxed_in": "r²SCAN", "starting_structure": "a calculated one from the Alexandria database"}, "values": {"unscreened_plasma_energy_of_free_electrons_eV": 3.46, "least_unscreened_plasma_energy_over_polarisations_eV": 3.32, "polarisation_of_plasmon_and_onset": "along c", "lowest_plasmon_eV": 13.43, "interband_onset_eV": null, "reflectance_percent": {"450 nm": 32, "550 nm": 29, "633 nm": 31, "650 nm": 32}, "permittivity_at_633_nm": {"ε1": 4.0, "ε2": 7.6}, "dip_in_reflectance": {"wavelength_nm": 540, "reflectance_percent": 29}, "interband_ε2": {"0.5 eV": 20, "0.75 eV": 10, "1 eV": 10, "1.25 eV": 11, "1.5 eV": 8.5, "2 eV": 7.3, "3 eV": 9.0, "5 eV": 7.9}, "colour_CIELAB": {"L*": 61, "a*": 3, "b*": -4, "C*": 5}, "sunlight_absorbed_by_an_opaque_piece_percent": 60, "daylight_through_a_10_nm_film_percent": 51, "width_of_hyperbolic_range_eV": 0.0, "absorption_of_a_small_sphere_in_water_um2_per_um3": {"400 to 700 nm": 13, "700 to 1350 nm": 11}, "mean_interband_ε2_from_800_to_2500_nm": 11}, "ground_state": {"method": "r²SCAN", "program": "dft", "energy_above_hull_meV_per_atom": 87, "magnetic_order": "none"}, "notes_on_the_results": {"notes": ["The free electrons' plasma energy is 3.46 eV (3.3 across c and 3.7 along c). The plasmon is given for light polarised along c, where the crystal conducts best. That polarisation's ε₁ first rises through zero at 1.52 eV, but with an ε₂ of 5.2 that is too damped to count as a plasmon. The lowest zero that is sharp, or has little loss, is the plasmon at 13.43 eV.", "Up to 8 eV, the mean ε₂ of the transitions between bands has a local peak of 14 at 4.0 eV. For light polarised along c, the ε₂ of the transitions between bands is already over 1 at 0.3 eV, the lowest energy that is looked at, so no onset is given. A clear window, in which it stays under 1 just above the plasmon, is looked for only where the plasmon lies under 5 eV.", "At 633 nm, depending on the polarisation, it reflects 34% across c and 25% along c, a contrast of 9 points.", "Between 0.5 and 5 eV, a small sphere of it in water absorbs with its most prominent peak at 1.44 eV, where its cross-section for each volume is 15 μm² per μm³ and ε is −1.9 + 5.8i for the polarisation that absorbs most. By 5 eV that cross-section has risen further, to 66. The sphere's plasmon needs ε₁ near −3.5 and a small ε₂.", "From 0.97 eV to 1.51 eV, ε₁ is negative for one polarisation and positive for another. But to count as hyperbolic it has to be larger in size than ε₂ in both, and no such range is 0.05 eV wide. Within that stretch it comes nearest at 1.42 eV, where ε is 4.2 + 11i across c and −2.5 + 6.1i along c."]}, "run_times": {"this_property": ["r²SCAN single point with independent-particle optics (5 atoms, 490 k-points, 245-point k-mesh for the optics, 79 bands, k·p interpolation between the k-points): 41 s on 4 vCPUs (Intel Xeon)."]}}